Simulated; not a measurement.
{"series": "Knocking atoms off bare α-Al₂O₃(1-102), along the normal", "what_changes": "the kicked atoms", "about": "These values are gathered from the members' own records, and the series may have further members that aren't given here. A pair of members is compared in the methods that have both. The methods disagree on it if two put it in opposite orders, each by more than any stated margin, and it's otherwise too close to tell if one is within that margin. Signs are counted likewise. A percentage is null where the mean size is within the margin. Agreement between methods doesn't show that they're right.", "quantities": [{"quantity": "the least kick that takes it off, in eV", "methods_and_checks": ["Molecular dynamics in r²SCAN in VASP, on few k-points, with each threshold found to within 3%. Where surfaces are compared, each has one site, chosen for its few bonds to the host, and beside a foreign atom if any is. It needn't be the easiest site. A group's atoms all get the same velocity, and the threshold for a recoil of just one of them could be quite different. A sample was searched again in other functionals. Three thresholds in r²SCAN were checked against electron-beam damage. A threshold's largest part is the energy to free an atom, which was checked by 24 elements' cohesive energies, without zero-point or spin–orbit terms. In r²SCAN those are a mean of 0.36 eV (6%) off, and the differences between elements 0.51 eV (25%), of which 94% have the right sign. The three thresholds meet the marks that were set beforehand, and those differences miss theirs, of 20%. Neither check has a surface of this sort, so it's unchecked."], "members": [{"member": "Al from atom 130, with 5 bonds to O", "note": "Its own record lists doubts.", "r²SCAN": 19.6}, {"member": "O from atom 120, with 4 bonds to Al", "r²SCAN": 13.3}, {"member": "O from atom 143, with 3 bonds to Al", "r²SCAN": 11.5}]}, {"quantity": "the frozen removal energy, in eV", "methods_and_checks": ["In VASP, on few k-points. The energy to take the kicked atoms far away with every atom frozen, theirs and the slab's, as single points on the r²SCAN structure. The slab and the free atoms are each neutral, and each the lowest that a few starting spins led to. The other methods start from r²SCAN's electronic states, and only rVV10 has long-range dispersion. Nothing relaxes, so it's more than a desorption energy. It can't be measured."], "members": [{"member": "Al from atom 130, with 5 bonds to O", "note": "Its own record lists doubts.", "r²SCAN": 15.87, "r²SCAN+rVV10": 16.04, "PBEsol": 15.67, "RPBE": 14.09, "HSE06": 16.03}, {"member": "O from atom 120, with 4 bonds to Al", "r²SCAN": 10.08, "r²SCAN+rVV10": 10.18, "PBEsol": 10.1, "RPBE": 9.06, "HSE06": 9.63}, {"member": "O from atom 143, with 3 bonds to Al", "r²SCAN": 9.54, "r²SCAN+rVV10": 9.62, "PBEsol": 9.64, "RPBE": 8.68, "HSE06": 9.17}], "agreement": {"margin": 0.1, "all methods": {"on_each_member's_sign": {"agree": 3, "disagree": 0}, "on_each_pair's_order": {"agree": 3, "disagree": 0}}, "r²SCAN+rVV10 against r²SCAN": {"on_each_member's_sign": {"agree": 3, "disagree": 0}, "on_each_pair's_order": {"agree": 3, "disagree": 0}, "mean_difference": 0.117, "mean_absolute_difference_as_percent_of_the_mean_size": 1.0, "mean_absolute_difference_in_changes_between_members_as_percent_of_their_mean_size": 1.4}, "PBEsol against r²SCAN": {"on_each_member's_sign": {"agree": 3, "disagree": 0}, "on_each_pair's_order": {"agree": 3, "disagree": 0}, "mean_difference": -0.0267, "mean_absolute_difference_as_percent_of_the_mean_size": 0.9, "mean_absolute_difference_in_changes_between_members_as_percent_of_their_mean_size": 4.7}, "RPBE against r²SCAN": {"on_each_member's_sign": {"agree": 3, "disagree": 0}, "on_each_pair's_order": {"agree": 3, "disagree": 0}, "mean_difference": -1.22, "mean_absolute_difference_as_percent_of_the_mean_size": 10.3, "mean_absolute_difference_in_changes_between_members_as_percent_of_their_mean_size": 14.5}, "HSE06 against r²SCAN": {"on_each_member's_sign": {"agree": 3, "disagree": 0}, "on_each_pair's_order": {"agree": 3, "disagree": 0}, "mean_difference": -0.22, "mean_absolute_difference_as_percent_of_the_mean_size": 2.8, "mean_absolute_difference_in_changes_between_members_as_percent_of_their_mean_size": 9.6}}}]}